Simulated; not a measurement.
{"formula": "TaV5Ga6", "space_group": "P2/m", "property": "Bader charges", "method": {"name": "r²SCAN, with Bader's analysis of the density", "program": "our DFT code", "known_error": "In our tests on over 100 crystals, our DFT code's and VASP's mean charges of an element differed by 0.01 e in the median, and by about 0.3 e at most, in perchlorates, where our DFT code's match a calculation with all the electrons."}, "notes": ["A Bader charge is not an oxidation state: in a salt it's usually smaller, and in an alloy it also counts how the atoms share the space.", "Our own script averages the atoms' charges, and gives any maximum of the density on a bond between two like atoms of a non-metal or metalloid to those atoms.", "Electrons between the atoms, as in an electride, count as an atom's unless the density has a maximum there.", "The values leave out spin–orbit coupling.", "The remaining notes are on the crystal's structure and ground state.", "r²SCAN can give a metal moments that are too large, or that the real one lacks, and can choose the wrong order.", "r²SCAN's large moments on V made several metals' volumes over 5% too large in our tests."], "values": {"mean_charges_e": {"Ta": 0.43, "V": 0.67, "Ga": -0.63}, "mean_basin_volumes_Å3": {"Ta": 16.6, "V": 12.0, "Ga": 16.6}}, "structure": {"cell": {"a": 4.782, "b": 5.471, "c": 6.723, "beta": 90.78}, "sites": [["Ta", "1a", 0, 0, 0], ["V", "1b", 0, 0.5, 0], ["V", "2m", 0.3376, 0, 0.3331], ["V", "2n", 0.3249, 0.5, 0.3308], ["Ga", "2j", 0.5, 0.2562, 0], ["Ga", "4o", 0.1711, 0.2522, 0.6629]], "relaxed_in": "r²SCAN", "starting_structure": "a calculated one from the Alexandria database"}, "ground_state": {"method": "r²SCAN", "program": "our DFT code", "energy_above_hull_meV_per_atom": 53, "magnetic_order": "antiferromagnetic"}, "run_times": {"this_property": ["Our DFT code, r²SCAN single point with Bader charges (24 atoms, 270 k-points, spin-polarised): 1.9 min on 16 vCPUs (AMD EPYC)."]}}